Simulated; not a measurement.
{"formula": "CaLaPd4Si4", "space_group": "P4/mmm", "property": "orbital make-up of the electronic states", "method": {"name": "r²SCAN, with Löwdin's projections of the states", "program": "our DFT code", "known_error": "In our tests on 61 crystals, our DFT code and VASP agreed within 0.05 eV on a centre and 1 point on a share nine times in ten, but another choice of orbitals often changes a share by 10 to 60% of itself, and typically moves a centre by 0.1 eV, or by 0.3 for an early metal's d and 0.7 for a metal's p."}, "notes": ["Our DFT code projects the states on free atoms' orbitals, made orthogonal by Löwdin's method, and our own script averages over energy, so counts and shares are approximate.", "A shell's centre is the mean energy of the middle 80% of its filled states, over all its element's atoms, and its marks are the means around their 10% and 90% points. Its count includes its share of the bonds, so a formally empty shell has one too.", "Energies are from the Fermi level, and states are counted down to −12 eV, or −17 for La 5d and Si 3p. A shell may have gaps between its marks, so its centre is a mean and needn't be a level. Weight in a distant band can pull a mark far out, and the centre too.", "Densities of states are of both spins, and are converged to about 5%, except beside narrow peaks and in dips. Those at the Fermi level are averaged over about 0.1 eV, so beside a steep edge they take in its tail.", "The rest of the states lies in shells that aren't named, such as most elements' outer s, or in no orbital, as between the atoms. Most metals' empty p shells aren't projected on, so their neighbours' counts and shares take in part of that weight.", "The empty d shell of Ca is projected on for the shares, and not for the counts.", "The d shells of Ca and La are wide enough to take in part of the neighbours' states, so their weight in the filled states and at the Fermi level can be too high.", "The f shell of La is empty in the free atom, so its count is mixed in from other states, and its weight in the filled states and at the Fermi level depends much on the projection."], "structure": {"cell": {"a": 4.254, "c": 9.871}, "sites": [["Ca", "1a", 0, 0, 0], ["La", "1d", 0.5, 0.5, 0.5], ["Pd", "4i", 0, 0.5, 0.2447], ["Si", "2g", 0, 0, 0.3768], ["Si", "2h", 0.5, 0.5, 0.1214]], "relaxed_in": "r²SCAN", "starting_structure": "a calculated one, made by putting other elements into a structure from the Materials Project or the Crystallography Open Database and relaxing it with the learned potential PET-OMat"}, "values": {"filled_shells": {"La 5d": {"electrons_per_atom": 2.2, "centre_eV": -2.6, "lower_mark_eV": -7.8, "upper_mark_eV": -0.3}, "La 4f": {"electrons_per_atom": 0.2, "centre_eV": -2.41, "lower_mark_eV": -5.9, "upper_mark_eV": -0.3}, "Pd 4d": {"electrons_per_atom": 9.3, "centre_eV": -3.81, "lower_mark_eV": -5.5, "upper_mark_eV": -2.0}, "Si 3p": {"electrons_per_atom": 3.0, "centre_eV": -3.39, "lower_mark_eV": -6.4, "upper_mark_eV": -0.6}}, "states_at_the_fermi_level_per_eV_per_atom": 0.51, "mean_states_per_eV_per_atom_in_ranges_from_the_fermi_level": {"−1.5 to 0 eV": 0.56, "−0.3 to 0 eV": 0.47, "0 to 0.3 eV": 0.49, "0 to 1.5 eV": 0.36}, "shares_at_the_fermi_level_percent": {"Si 3p": 35, "Pd 4d": 27, "La 5d": 15, "Ca 3d": 9, "La 4f": 2, "the rest": 12}, "states_at_the_fermi_level_per_eV_per_atom_of_its_element": {"Ca 3d": 0.48, "La 5d": 0.76, "La 4f": 0.08, "Pd 4d": 0.34, "Si 3p": 0.45}}, "ground_state": {"method": "r²SCAN", "program": "our DFT code", "energy_above_hull_meV_per_atom": 3, "magnetic_order": "none"}, "notes_on_the_results": {"notes": ["Within 1.5 eV of the Fermi level the density of states, per eV and atom and averaged over about 0.1 eV, is highest (0.74) at −0.60 eV. It stays above half of that from −1.63 to +0.47 eV, which reaches beyond those 1.5 eV. Within 1.5 eV of the Fermi level it is lowest (0.27) at the upper end of that range."]}, "run_times": {"this_property": ["Our DFT code, r²SCAN single point with density of states, 2 runs (10 atoms, 256 k-points, 1,792-point k-mesh for the density of states): 16 to 17 s each on 16 vCPUs (AMD EPYC).", "Of these, the runs added for the analysis of the shells (methods run: r²SCAN) used 4.3 vCPU-minutes.", "Of these, the runs added for the analysis of the Fermi level (methods run: r²SCAN) used 4.5 vCPU-minutes.", "A calculation may also rest on runs that weren't added for it."]}}